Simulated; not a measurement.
{"material": "amorphous In₁₅Sb₅Se₈₀", "nominal_atomic_percent": {"In": 15.0, "Sb": 5.0, "Se": 80.0}, "how_its_cells_were_made": "A learned potential (a NEP) cooled 6 melts of about 100 atoms (starting temperature 1200 K) at 0.7 to 2.1 K/ps, under 0.3 GPa, and another, PET-MAD, annealed them. VASP, in r²SCAN+rVV10 without spin, then relaxed each glass's atoms and volume at 0 K. The melts were cooled under a load, which was chosen to bring six trial glasses near their measured densities. So fast a quench leaves more disorder than a real glass has, and the composition may really crystallise or unmix.", "cell": "Number 6 of 6. One cell's values scatter about the glass's.", "atoms_in_the_cell": {"In": 15, "Sb": 5, "Se": 80}, "structure": {"method": "A learned potential's quench, last relaxed in r²SCAN+rVV10 by our DFT code.", "cubic_cell_side_angstrom": 14.368, "positions_angstrom": {"In": [[12.38, 0.01, 9.35], [13.73, 4.16, 8.36], [7.08, 11.69, 12.64], [11.34, 5.49, 0.15], [11.54, 9.34, 14.18], [5.12, 5.49, 9.83], [13.15, 1.04, 5.82], [5.4, 9.21, 10.25], [11.19, 13.37, 12.7], [5.5, 12.89, 9.69], [13.23, 11.95, 6.74], [12.35, 10.63, 10.38], [12.27, 6.8, 11.13], [3.49, 11.04, 12.94], [11.49, 2.6, 11.63]], "Sb": [[3.41, 7.22, 13.06], [10.01, 6.96, 3.88], [8.52, 0.64, 10.53], [7.49, 6.9, 7.56], [3.79, 6.51, 4.18]], "Se": [[10.68, 2.11, 9.2], [7.41, 11.07, 10.05], [8.43, 13.26, 1.71], [2.4, 0.79, 10.71], [2.43, 14.24, 2.26], [11.85, 13.83, 2.98], [5.75, 5.27, 14.11], [2.43, 0.07, 4.6], [13.37, 13.65, 1.18], [2.44, 10.64, 6.19], [1.73, 3.29, 10.83], [13.07, 7.26, 13.71], [3.47, 4.18, 2.69], [5.15, 12.55, 0.19], [7.76, 3.04, 1.95], [11.26, 3.6, 3.3], [0.51, 1.04, 1.57], [8.92, 10.65, 4.87], [11.33, 13.77, 6.64], [8.25, 5.15, 4.82], [9.36, 8.89, 12.83], [1.3, 7.18, 4.44], [1.77, 9.11, 13.38], [0.4, 9.61, 1.7], [2.9, 0.15, 12.83], [5.77, 10.89, 1.8], [5.56, 5.16, 7.29], [4.81, 2.7, 4.04], [9.51, 5.2, 8.32], [13.19, 0.66, 11.96], [7.43, 14.07, 7.76], [4.46, 1.94, 7.77], [12.87, 11.25, 13.0], [5.49, 9.23, 7.54], [11.12, 9.6, 2.35], [5.69, 9.34, 12.93], [14.14, 12.22, 9.12], [4.16, 7.75, 1.96], [10.48, 12.65, 10.25], [0.37, 7.32, 2.29], [7.22, 7.04, 10.2], [10.37, 8.7, 10.73], [14.22, 8.55, 10.38], [10.0, 0.57, 2.01], [6.3, 6.89, 1.48], [0.03, 7.56, 8.26], [12.37, 3.37, 1.22], [6.25, 14.21, 11.84], [7.94, 8.61, 4.17], [13.13, 10.59, 3.08], [8.93, 10.66, 7.16], [1.58, 5.08, 7.24], [1.41, 12.8, 13.27], [9.19, 11.88, 14.25], [11.01, 9.45, 7.73], [2.6, 3.53, 13.07], [7.47, 3.63, 14.12], [3.76, 14.14, 8.04], [3.51, 11.23, 10.28], [1.18, 3.71, 3.57], [1.94, 3.25, 5.76], [9.53, 1.18, 12.92], [1.51, 5.4, 13.8], [5.4, 3.18, 11.04], [12.21, 6.33, 8.21], [14.3, 1.61, 8.14], [3.31, 8.58, 6.96], [9.38, 6.59, 1.41], [13.91, 4.36, 11.05], [0.28, 13.45, 4.89], [6.85, 1.86, 7.42], [9.53, 3.9, 6.34], [3.22, 7.14, 10.43], [6.01, 1.51, 2.45], [10.47, 4.97, 12.07], [13.04, 3.45, 4.86], [12.34, 9.74, 5.78], [2.85, 10.72, 3.92], [7.55, 3.13, 10.19], [5.05, 11.74, 3.81]]}}, "density": {"method": "The volume that VASP's r²SCAN+rVV10 gave after the learned potential's quench.", "known_error": "It was about 4% under the measured density in 32 chalcogenide glasses and films.", "g_per_cm3": 4.84}, "thermal_conductivity": {"method": "Calculated by the harmonic theory of Allen and Feldman, in r²SCAN+rVV10 without spin, by our plane-wave PAW DFT code. That relaxed the cell's atoms again at its volume, to 0.003 eV/Å, and found its force constants by perturbation theory, at 300 eV and Γ. They were interpolated to 4×4×4 wavevectors, with the long-ranged forces of the Born charges. A mode's diffusivity sums its couplings to the others by the heat flux, and we gave that sum's delta function a Gaussian's standard deviation of 0.36 meV, which is four spacings of the lower half of the modes. The modes have Bose–Einstein statistics, and the structure is frozen at every temperature. Anharmonicity, the long free paths of sound waves, any electrons' heat and a film's interfaces are left out.", "known_error": "It usually reads low, and it failed its check on changes. For about 35 chalcogenide glasses and films at room temperature, it gave a median of about 0.75 of the measured value, and 0.6 to 1.15 for eight in ten. Most bulk selenides read about 0.7, as did Ge₂Sb₂Te₅, the best-measured film, while one laboratory's films and two Te-rich glasses mostly read high. It followed the changes among bulk Ge–Ga–Se glasses, but among like tellurides it did worse than assuming none. Other temperatures are unchecked, and many such glasses soften or crystallise below 600 K.", "cautions": ["Some of these results are doubtful; see the notes after them."], "at_300_k_w_per_m_k": 0.154, "along_x_y_and_z_at_300_k_w_per_m_k": [0.137, 0.178, 0.147], "by_temperature_w_per_m_k": {"100 K": 0.141, "150 K": 0.148, "200 K": 0.152, "250 K": 0.153, "300 K": 0.154, "400 K": 0.155, "500 K": 0.155, "600 K": 0.156}, "notes_on_the_results": {"cautions": ["In this cell, some interpolated modes away from Γ are imaginary, and are left out."]}}, "dielectric_response": {"method": "Perturbation theory in r²SCAN+rVV10 by our DFT code, on one shifted k-point, with the ions' part from the harmonic modes at Γ. One soft mode can dominate that part in a cell.", "known_error": "These weren't checked against measurements, and defect levels in a quenched cell's gap can inflate them. In 99 chalcogenide cells the electronic constant was a median 6% above that of a method in VASP, and the static one 9%. In this cell, the program warned that the k-points may be too few for this response.", "electronic_dielectric_constant": 9.39, "static_dielectric_constant": 17.1, "mean_born_charges_e": {"In": 3.16, "Sb": 2.91, "Se": -0.77}}, "notes_on_the_results": {"remarks": ["3 of the 6 melts showed Bragg peaks at first, and ended amorphous only when cooled again, faster."]}, "run_times": ["r²SCAN+rVV10 relaxation, perturbation theory with a field and Allen–Feldman sums in our DFT code (100 atoms): 1,075 s on 16 vCPUs (AMD EPYC)."]}